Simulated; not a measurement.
{"formula": "HfI4", "space_group": "C2/c", "property": "band gap", "method": {"name": "HSE06, without phonons or spin–orbit coupling, but for the values that name the coupling", "program": "dft", "known_error": "In our tests on 150 semiconductors to which it gave 1 to 4 eV, HSE06 missed the measured gap by 0.3 eV on average, and was up to about 1 eV too narrow in ionic ones."}, "notes": ["The change that spin–orbit coupling makes to the gap is from HSE06 made self-consistent with it.", "HSE06's band edges weren't searched for again with the coupling, so its gap with that may really be narrower.", "In our tests on 16 gaps under 4 eV, HSE06 with the coupling was 0.2 eV narrower than measured on average, and it can be 1 eV narrower in an ionic crystal."], "caution": "The crystal's structure or ground state is in some doubt; see the notes after the results.", "structure": {"cell": {"a": 11.801, "b": 11.813, "c": 12.918, "beta": 116.36}, "sites": [["Hf", "8f", 0.0772, 0.1385, 0.1248], ["I", "8f", 0.0535, 0.3658, 0.115], ["I", "8f", 0.0633, 0.1161, 0.6201], ["I", "8f", 0.1742, 0.1172, 0.37], ["I", "8f", 0.1898, 0.3759, 0.8645]], "relaxed_in": "r²SCAN+rVV10", "starting_structure": "a measured one from the Crystallography Open Database"}, "values": {"band_gap_eV": 2.86, "gap_type": "direct", "valence_top_at": "Γ", "conduction_bottom_at": "Γ", "least_direct_gap_eV": 2.86, "band_gap_with_spin_orbit_eV": 2.55, "least_direct_gap_with_spin_orbit_eV": 2.55}, "ground_state": {"method": "r²SCAN+rVV10", "program": "dft", "energy_above_hull_meV_per_atom": 0, "band_gap_eV": 2.31, "band_gap_with_spin_orbit_eV": 2.03, "magnetic_order": "none"}, "notes_on_the_results": {"notes": ["The remaining notes are on the crystal's structure and ground state.", "The ground state's band edges weren't searched for again with spin–orbit coupling, so its gap with that may be too wide."]}, "run_times": {"this_property": ["HSE06 single point with band energies (20 atoms, 12 k-points, bands at 5 k-points): 43 s on 32 vCPUs (AMD EPYC).", "HSE06 single point (20 atoms, 9 k-points): 21 s on 32 vCPUs (AMD EPYC).", "HSE06+SOC single point (20 atoms, 9 k-points): 2.3 min on 32 vCPUs (AMD EPYC).", "Together these used 1.8 vCPU-hours."]}}